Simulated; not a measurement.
{"material": "amorphous SiO₂/largely crystalline HfO₂ with an oxide layer of 75% Sc and 25% V", "family": "dipole layers between amorphous silica and largely crystalline hafnia", "design": {"dopant": "V", "codopant": "Sc", "share": 75}, "added_cations_1e14_per_cm2": {"Sc": 5.44, "V": 1.81}, "method": "Learned potentials made this structure. NEP89 quenched the two films, and PET-MAD relaxed them, and then, with every mass set to 25 u, melted the middle of the stack at 5000 K, held it at 3200 K for 4.5 ps, cooled it to 1400 K in 9 ps and then to 100 K, and relaxed it. r²SCAN at 500 eV (PAW, Γ point, dipole correction) then relaxed it for up to 12 steps, towards 0.12 eV/Å. Atoms tagged 0 stayed where the potentials put them, and those tagged 2 moved as one body. The undoped stacks' and crystalline oxides' values were calculated beforehand in the DFT code, with the same PAW files. A threshold shift is the vacuum step of a blank, which is the same stack with a layer of HfO₂, less this stack's.", "check_against_measurements": "This method missed its check: for six elements, differences between mean shifts were 0.32 V off, where 0.25 was allowed and predicting no change gives 0.44. That supports a large change's direction, and not its size. The other quantities are unchecked. Measured with Sc alone, in other stacks: −0.05 V for a whole film of its oxide, with fixed charge taken out (Adachi et al., ECS Transactions 11(4), 157, 2007). No measured shift was compared for V.", "limits": "There is no silicon channel, gate metal or fixed charge, and the layer was put at the interface by hand. The potentials have no explicit long-range electrostatics. PET-MAD's energies favour large dipoles more than r²SCAN's do, so it probably exaggerates differences between layers. The slab's free faces can set its gap. The melt's height is fixed by an assumed volume for each oxide, which the added thickness mostly repeats.", "note": "This is one small glass. Its step scatters from glass to glass by 0.6 to 1.2 V, depending on the layer, so only the mean of many is a prediction. A state's shares are as the DFT code divides it among the atoms, and another division would give other shares.", "zero_of_the_shifts": "The blank only adds HfO₂ to HfO₂, which should shift nothing, yet its vacuum step lies 0.26 ± 0.05 V from that of the stack with no layer, for an unknown cause. So the zero of these shifts is unsure by about that much, and those from the blank were mostly more negative than the measured ones. This layer's mean shift is negative from the blank and positive from the stack with no layer, so the calculation doesn't show which way it moves a threshold.", "threshold_shift_of_all_cells_V": {"mean": -0.195, "standard_error": 0.083, "cells": 126, "mean_from_the_stack_with_no_layer": 0.074}, "r2SCAN": {"vacuum_step_hafnia_less_silica_eV": -1.01, "slab_gap_eV": 2.583, "highest_filled_state_shares": {"O": 0.95, "Si": 0.0, "Hf": 0.04, "V": 0.0, "Sc": 0.01}, "lowest_empty_state_shares": {"O": 0.26, "Si": 0.0, "Hf": 0.03, "V": 0.7, "Sc": 0.0}, "threshold_shift_V": -0.583, "largest_force_left_eV_per_angstrom": 0.493, "dopants": {"Sc": {"effective_coordination_number": 5.09, "oxygen_bond_angstrom": 2.089, "share_of_its_oxygens_on_Si": 0.17, "share_of_its_oxygens_on_Hf": 0.71}, "V": {"effective_coordination_number": 3.87, "oxygen_bond_angstrom": 1.728, "share_of_its_oxygens_on_Si": 0.0, "share_of_its_oxygens_on_Hf": 0.88}}, "Si_O_Si_bridges": 46, "oxygens_on_one_Si": 4, "O_O_bonds": 0}, "structure_from_the_learned_potentials": {"cell_angstrom": [10.5, 10.5, 29.0], "elements": "O O O Si O O Si O O Si Si Si O O Si Si O Si O Si O Si Si Si O O Si O Si O O O Si Si O O Si O O Si O O Si O O O O O O O O O O Si O Si Si O O Si O O O O O O O O Si O O O O O O O Hf Hf Hf Hf Hf Hf O Hf O Hf O O O O Hf O Hf O O O Hf O O Hf O O O O O O Hf Hf O O O O Hf Hf O O O O O O O O O O Hf O O O O O Hf Hf Hf Hf O Hf O Hf O O O O O Hf V Sc O O O Sc O Sc O Sc V O O Sc O O O Sc O O O O", "tags": "1001000010000011101111011111001000101000010000101111001100011000011101012112222121111112122211222211221111112121212121112122212122112222121212211111111111111111111111", "positions_angstrom": [[0.214, 1.866, 11.881], [1.394, 6.51, 7.481], [8.62, 4.161, 5.224], [0.697, 6.408, 11.018], [8.257, 10.079, 8.764], [5.277, 7.773, 5.696], [3.845, 8.242, 6.264], [9.301, 0.424, 6.662], [4.989, 8.284, 10.26], [4.896, 7.31, 8.974], [1.675, 0.043, 8.85], [8.517, 4.153, 8.352], [9.757, 8.275, 7.395], [2.667, 0.768, 7.812], [8.49, 10.08, 10.393], [7.115, 2.367, 11.1], [5.821, 2.188, 12.118], [6.628, 7.547, 6.55], [4.38, 5.868, 9.524], [0.73, 0.428, 11.472], [4.161, 1.94, 10.038], [7.482, 7.873, 12.425], [4.367, 3.67, 6.266], [4.605, 8.01, 11.824], [10.042, 10.02, 10.813], [10.054, 5.394, 11.613], [8.489, 5.116, 11.254], [1.244, 10.13, 12.834], [2.022, 5.938, 6.099], [6.277, 7.185, 8.116], [7.846, 8.786, 11.125], [3.202, 4.806, 6.132], [3.911, 0.792, 6.802], [8.727, 9.536, 7.313], [6.516, 2.726, 9.621], [3.847, 7.892, 7.868], [1.933, 8.644, 12.944], [3.892, 2.138, 5.844], [4.679, 3.568, 7.856], [0.535, 7.675, 8.202], [0.061, 2.708, 6.393], [8.066, 3.578, 11.718], [7.195, 4.681, 5.894], [7.486, 8.92, 6.482], [1.434, 8.998, 8.446], [0.747, 5.16, 5.382], [8.37, 9.759, 18.047], [3.81, 9.864, 6.021], [0.114, 7.103, 9.673], [7.858, 0.946, 11.023], [8.253, 8.204, 13.789], [3.335, 1.783, 12.739], [7.202, 4.192, 7.432], [10.064, 4.243, 6.043], [7.621, 6.297, 11.939], [3.601, 5.445, 10.896], [5.148, 2.332, 8.784], [7.341, 6.294, 5.833], [0.371, 0.977, 8.648], [4.217, 2.429, 11.6], [1.978, 0.226, 10.422], [2.702, 7.331, 5.509], [9.688, 4.899, 7.495], [8.979, 2.593, 8.468], [5.714, 4.137, 5.416], [2.004, 5.53, 10.658], [4.023, 4.026, 11.47], [8.292, 5.043, 9.663], [9.943, 1.676, 7.517], [4.054, 6.505, 12.021], [5.21, 1.019, 7.798], [3.401, 8.951, 12.296], [9.982, 0.879, 23.776], [7.805, 1.578, 18.894], [4.669, 0.16, 14.658], [1.233, 3.272, 21.76], [2.985, 4.69, 22.241], [1.233, 2.027, 23.348], [8.239, 7.272, 23.351], [4.896, 8.227, 19.69], [6.485, 4.691, 22.241], [8.347, 3.35, 19.665], [2.766, 10.225, 16.392], [8.073, 8.464, 19.645], [6.703, 1.517, 16.33], [3.047, 0.533, 18.476], [8.319, 7.196, 17.979], [8.244, 8.521, 21.769], [4.748, 9.514, 18.051], [1.234, 5.8, 21.961], [9.986, 9.936, 22.254], [1.236, 8.522, 21.768], [2.804, 5.824, 17.927], [9.986, 9.34, 20.096], [9.989, 8.568, 23.731], [2.984, 8.57, 23.724], [8.234, 2.025, 23.346], [2.982, 3.322, 23.716], [5.441, 3.492, 15.053], [1.499, 8.552, 16.48], [9.983, 3.321, 23.721], [4.734, 0.552, 21.957], [4.911, 1.517, 18.504], [7.547, 6.254, 15.753], [6.51, 9.763, 20.019], [2.991, 9.68, 20.078], [6.539, 0.326, 17.896], [0.844, 2.848, 16.339], [4.736, 5.804, 21.953], [3.201, 5.128, 15.72], [6.482, 3.321, 23.712], [3.191, 7.145, 19.545], [2.982, 9.938, 22.25], [8.23, 8.219, 15.798], [2.989, 6.127, 23.769], [6.442, 4.039, 20.112], [8.236, 0.548, 21.962], [9.96, 4.517, 20.117], [9.897, 3.782, 15.22], [4.297, 4.127, 17.778], [2.984, 0.882, 23.772], [6.561, 9.232, 16.228], [1.232, 0.55, 21.963], [4.732, 3.278, 21.758], [6.484, 9.939, 22.25], [1.103, 7.116, 18.079], [6.486, 6.128, 23.769], [1.168, 9.715, 18.252], [8.24, 3.272, 21.76], [8.237, 5.801, 21.958], [9.924, 0.624, 18.518], [4.555, 3.216, 19.64], [4.733, 2.027, 23.342], [4.737, 7.274, 23.348], [9.985, 6.126, 23.774], [9.986, 4.687, 22.246], [1.419, 4.321, 17.718], [1.236, 7.273, 23.352], [3.27, 7.504, 16.753], [6.487, 8.57, 23.721], [1.321, 1.654, 17.988], [4.735, 8.526, 21.765], [6.482, 0.881, 23.77], [1.41, 8.324, 19.676], [7.254, 5.931, 17.402], [4.507, 9.072, 15.998], [6.528, 7.215, 19.971], [5.683, 6.316, 17.69], [7.853, 4.275, 17.747], [8.177, 2.939, 16.066], [8.044, 2.052, 14.174], [1.224, 3.251, 19.634], [5.907, 8.194, 12.744], [9.884, 2.521, 13.57], [4.08, 3.776, 16.051], [9.599, 1.876, 16.945], [1.096, 7.514, 12.141], [6.044, 1.596, 14.416], [3.0, 4.557, 20.003], [0.864, 1.674, 14.672], [10.102, 8.712, 15.968], [2.705, 0.816, 14.383], [2.912, 1.981, 19.893], [10.058, 1.97, 19.909], [2.137, 8.438, 14.51], [2.978, 2.448, 15.868]]}, "structure_after_r2SCAN": {"cell_angstrom": [10.5, 10.5, 29.0], "elements": "O O O Si O O Si O O Si Si Si O O Si Si O Si O Si O Si Si Si O O Si O Si O O O Si Si O O Si O O Si O O Si O O O O O O O O O O Si O Si Si O O Si O O O O O O O O Si O O O O O O O Hf Hf Hf Hf Hf Hf O Hf O Hf O O O O Hf O Hf O O O Hf O O Hf O O O O O O Hf Hf O O O O Hf Hf O O O O O O O O O O Hf O O O O O Hf Hf Hf Hf O Hf O Hf O O O O O Hf V Sc O O O Sc O Sc O Sc V O O Sc O O O Sc O O O O", "tags": "1001000010000011101111011111001000101000010000101111001100011000011101012112222121111112122211222211221111112121212121112122212122112222121212211111111111111111111111", "positions_angstrom": [[0.225, 1.888, 11.754], [1.394, 6.51, 7.481], [8.62, 4.161, 5.224], [0.677, 6.386, 10.995], [8.257, 10.079, 8.764], [5.277, 7.773, 5.696], [3.845, 8.242, 6.264], [9.301, 0.424, 6.662], [5.036, 8.291, 10.244], [4.896, 7.31, 8.974], [1.675, 0.043, 8.85], [8.517, 4.153, 8.352], [9.757, 8.275, 7.395], [2.667, 0.768, 7.812], [8.477, 10.044, 10.398], [7.111, 2.336, 11.083], [5.801, 2.163, 12.083], [6.628, 7.547, 6.55], [4.341, 5.888, 9.517], [0.717, 0.426, 11.436], [4.137, 1.97, 10.012], [7.436, 7.825, 12.425], [4.367, 3.67, 6.266], [4.59, 8.045, 11.789], [10.034, 9.999, 10.795], [10.01, 5.412, 11.615], [8.45, 5.112, 11.24], [1.223, 10.144, 12.81], [2.022, 5.938, 6.099], [6.277, 7.185, 8.116], [7.84, 8.75, 11.14], [3.202, 4.806, 6.132], [3.911, 0.792, 6.802], [8.727, 9.536, 7.313], [6.526, 2.703, 9.607], [3.847, 7.892, 7.868], [1.943, 8.667, 12.833], [3.892, 2.138, 5.844], [4.679, 3.568, 7.856], [0.535, 7.675, 8.202], [0.061, 2.708, 6.393], [8.067, 3.555, 11.681], [7.195, 4.681, 5.894], [7.486, 8.92, 6.482], [1.434, 8.998, 8.446], [0.747, 5.16, 5.382], [8.467, 9.726, 17.671], [3.81, 9.864, 6.021], [0.099, 7.061, 9.643], [7.839, 0.909, 11.033], [8.217, 8.057, 13.788], [3.229, 1.861, 12.63], [7.202, 4.192, 7.432], [10.064, 4.243, 6.043], [7.527, 6.252, 11.91], [3.582, 5.462, 10.894], [5.148, 2.332, 8.784], [7.341, 6.294, 5.833], [0.371, 0.977, 8.648], [4.21, 2.468, 11.566], [1.98, 0.206, 10.415], [2.702, 7.331, 5.509], [9.688, 4.899, 7.495], [8.979, 2.593, 8.468], [5.714, 4.137, 5.416], [1.974, 5.47, 10.686], [4.108, 4.073, 11.45], [8.276, 5.05, 9.65], [9.943, 1.676, 7.517], [3.993, 6.559, 11.999], [5.21, 1.019, 7.798], [3.382, 9.022, 12.155], [10.064, 0.819, 23.479], [7.859, 1.439, 18.785], [4.655, 0.227, 14.466], [1.314, 3.212, 21.463], [3.067, 4.63, 21.944], [1.314, 1.967, 23.05], [8.32, 7.212, 23.054], [4.987, 8.106, 19.361], [6.566, 4.631, 21.943], [8.421, 3.28, 19.353], [2.769, 10.266, 16.149], [8.188, 8.481, 19.362], [6.827, 1.607, 16.21], [3.076, 0.516, 18.202], [8.345, 7.208, 17.69], [8.326, 8.461, 21.471], [4.778, 9.487, 17.805], [1.316, 5.74, 21.663], [10.067, 9.876, 21.957], [1.318, 8.461, 21.47], [3.041, 5.898, 17.719], [10.037, 9.37, 19.818], [10.07, 8.508, 23.433], [3.066, 8.51, 23.427], [8.315, 1.965, 23.049], [3.064, 3.262, 23.419], [5.583, 3.466, 14.836], [1.494, 8.549, 16.27], [10.065, 3.261, 23.424], [4.815, 0.491, 21.66], [4.95, 1.481, 18.233], [6.975, 6.422, 15.838], [6.575, 9.661, 19.713], [3.043, 9.687, 19.799], [6.562, 0.313, 17.666], [0.818, 3.043, 16.156], [4.817, 5.744, 21.656], [3.458, 5.255, 15.405], [6.563, 3.261, 23.414], [3.197, 7.155, 19.4], [3.064, 9.878, 21.953], [8.236, 8.275, 15.811], [3.07, 6.067, 23.472], [6.525, 3.984, 19.835], [8.318, 0.488, 21.664], [10.022, 4.448, 19.789], [9.869, 3.925, 14.972], [4.417, 4.058, 17.481], [3.065, 0.821, 23.475], [6.567, 9.363, 15.992], [1.313, 0.489, 21.666], [4.813, 3.218, 21.46], [6.565, 9.879, 21.952], [1.185, 7.135, 17.826], [6.567, 6.068, 23.471], [1.194, 9.754, 18.0], [8.321, 3.212, 21.462], [8.318, 5.741, 21.66], [9.98, 0.703, 18.271], [4.628, 3.18, 19.357], [4.814, 1.967, 23.044], [4.818, 7.214, 23.05], [10.066, 6.066, 23.476], [10.067, 4.627, 21.948], [1.612, 4.408, 17.454], [1.317, 7.213, 23.055], [3.317, 7.582, 16.541], [6.568, 8.51, 23.424], [1.309, 1.684, 17.673], [4.816, 8.466, 21.468], [6.563, 0.821, 23.473], [1.474, 8.347, 19.409], [6.926, 6.077, 17.47], [4.509, 9.098, 15.722], [6.718, 7.115, 19.623], [5.223, 6.421, 17.837], [7.6, 4.453, 17.524], [8.117, 3.172, 15.836], [8.092, 2.067, 14.044], [1.299, 3.256, 19.346], [5.87, 8.207, 12.749], [9.878, 2.569, 13.414], [4.171, 3.823, 15.75], [9.528, 2.453, 17.103], [1.082, 7.548, 12.045], [6.137, 1.533, 14.312], [3.121, 4.536, 19.736], [0.745, 1.705, 14.607], [10.131, 8.714, 15.701], [2.655, 0.924, 14.296], [2.944, 1.978, 19.572], [10.16, 1.886, 19.754], [2.224, 8.351, 14.354], [2.946, 2.586, 15.576]]}, "run_times": ["melt and quench of 2 cells with the learned potential PET-MAD, 64 runs (166 atoms): 2,687 to 6,491 s each on 4 vCPUs (AMD EPYC, Intel Xeon).", "r²SCAN relaxation, 128 runs (166 atoms): 112 to 1,077 s each on 16 vCPUs (AMD EPYC, Intel Xeon).", "HSE06 single point, 4 runs (166 atoms): 555 to 1,062 s each on 16 vCPUs (AMD EPYC, Intel Xeon)."]}